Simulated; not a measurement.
{"material": "amorphous Ge₄₆Te₅₄", "nominal_atomic_percent": {"Ge": 46.0, "Te": 54.0}, "how_its_cells_were_made": "A learned potential (a NEP) cooled 6 melts of about 100 atoms (starting temperature 1200 K) at 0.7 to 6.3 K/ps, under 0.3 GPa, and another, PET-MAD, annealed them. VASP, in r²SCAN+rVV10 without spin, then relaxed each glass's atoms and volume at 0 K. The melts were cooled under a load, which was chosen to bring six trial glasses near their measured densities. So fast a quench leaves more disorder than a real glass has, and the composition may really crystallise or unmix.", "remarks": ["Some of these results are doubtful; see the notes after them."], "cell": "Number 2 of 5. One cell's values scatter about the glass's.", "atoms_in_the_cell": {"Ge": 46, "Te": 54}, "structure": {"method": "A learned potential's quench, last relaxed in r²SCAN+rVV10 by our DFT code.", "cubic_cell_side_angstrom": 14.473, "positions_angstrom": {"Ge": [[0.99, 0.9, 5.57], [6.59, 11.45, 3.78], [0.73, 12.4, 2.31], [5.12, 6.33, 13.69], [9.38, 3.22, 14.31], [8.82, 4.39, 3.78], [13.74, 1.89, 9.18], [7.25, 4.84, 8.28], [1.57, 9.95, 13.18], [8.84, 8.62, 10.07], [5.79, 6.18, 3.11], [11.82, 11.32, 11.73], [13.04, 5.22, 0.93], [8.56, 10.11, 4.37], [5.04, 3.65, 2.57], [14.12, 7.02, 4.78], [9.09, 3.01, 7.89], [2.95, 13.07, 14.07], [8.22, 14.28, 11.19], [12.42, 10.62, 4.86], [3.47, 0.43, 9.76], [2.29, 6.32, 2.23], [3.03, 2.18, 11.48], [10.09, 7.15, 14.2], [4.98, 13.99, 2.26], [12.89, 8.73, 1.48], [1.32, 4.2, 3.32], [5.15, 10.08, 7.0], [2.72, 8.67, 9.84], [4.87, 1.9, 13.44], [8.16, 0.76, 4.57], [7.2, 13.9, 8.77], [12.3, 3.1, 4.2], [8.01, 7.97, 1.33], [9.93, 13.27, 2.49], [1.48, 10.76, 6.08], [7.08, 11.51, 7.83], [5.13, 5.57, 6.97], [13.62, 7.1, 11.65], [3.61, 4.2, 10.2], [14.27, 0.05, 13.01], [4.15, 12.62, 10.66], [10.48, 0.84, 10.97], [13.34, 8.8, 8.15], [10.65, 13.28, 0.02], [0.6, 5.48, 8.6]], "Te": [[5.28, 13.71, 13.09], [10.47, 4.31, 5.98], [11.45, 4.86, 13.34], [11.83, 8.08, 5.85], [5.21, 7.77, 8.48], [10.93, 10.1, 9.49], [12.53, 6.29, 9.33], [13.73, 11.54, 7.32], [7.51, 5.34, 0.56], [0.05, 9.47, 10.68], [3.31, 4.55, 0.4], [6.98, 2.23, 11.73], [3.09, 2.37, 3.91], [0.43, 2.62, 11.59], [14.05, 2.95, 1.69], [9.19, 12.09, 12.58], [6.78, 12.12, 1.32], [4.57, 9.93, 4.41], [6.01, 5.12, 10.73], [6.51, 1.68, 1.44], [5.11, 8.09, 1.3], [11.79, 6.46, 2.84], [10.53, 3.31, 10.12], [5.35, 1.21, 8.1], [1.61, 12.46, 11.83], [6.92, 10.42, 10.21], [0.14, 9.88, 3.38], [12.66, 0.61, 5.38], [3.79, 6.42, 4.86], [13.1, 12.23, 14.46], [9.18, 0.38, 7.22], [11.87, 8.84, 13.11], [8.87, 6.99, 8.01], [8.26, 7.34, 12.27], [10.38, 10.52, 2.48], [10.07, 2.4, 2.34], [6.8, 3.07, 5.04], [1.23, 0.16, 8.25], [2.88, 11.0, 1.13], [8.12, 7.47, 4.12], [14.37, 4.37, 5.58], [0.43, 7.05, 0.32], [3.97, 9.19, 12.33], [2.0, 6.18, 10.92], [11.36, 1.19, 13.49], [2.09, 13.08, 4.64], [12.62, 13.93, 2.74], [12.47, 14.03, 9.92], [1.24, 7.74, 7.17], [3.21, 3.88, 7.64], [3.2, 11.42, 8.11], [1.69, 0.62, 0.55], [5.9, 13.68, 4.96], [9.41, 10.99, 6.69]]}}, "density": {"method": "The volume that VASP's r²SCAN+rVV10 gave after the learned potential's quench.", "known_error": "It was about 4% under the measured density in 32 chalcogenide glasses and films.", "g_per_cm3": 5.6}, "thermal_conductivity": {"method": "Calculated by the harmonic theory of Allen and Feldman, in r²SCAN+rVV10 without spin, by our plane-wave PAW DFT code. That relaxed the cell's atoms again at its volume, to 0.003 eV/Å, and found its force constants by perturbation theory, at 300 eV and Γ. They were interpolated to 4×4×4 wavevectors. The long-ranged forces of the Born charges are left out in this cell, where the filled and empty levels at that k-point, which may be a defect's, lie within 0.5 eV, and the levels there are smeared by 0.05 eV. A mode's diffusivity sums its couplings to the others by the heat flux, and we gave that sum's delta function a Gaussian's standard deviation of 0.32 meV, which is four spacings of the lower half of the modes. The modes have Bose–Einstein statistics, and the structure is frozen at every temperature. Anharmonicity, the long free paths of sound waves, any electrons' heat and a film's interfaces are left out.", "known_error": "It usually reads low, and it failed its check on changes. For about 35 chalcogenide glasses and films at room temperature, it gave a median of about 0.75 of the measured value, and 0.6 to 1.15 for eight in ten. Most bulk selenides read about 0.7, as did Ge₂Sb₂Te₅, the best-measured film, while one laboratory's films and two Te-rich glasses mostly read high. It followed the changes among bulk Ge–Ga–Se glasses, but among like tellurides it did worse than assuming none. Other temperatures are unchecked, and many such glasses soften or crystallise below 600 K.", "at_300_k_w_per_m_k": 0.182, "along_x_y_and_z_at_300_k_w_per_m_k": [0.178, 0.174, 0.194], "by_temperature_w_per_m_k": {"100 K": 0.169, "150 K": 0.177, "200 K": 0.18, "250 K": 0.181, "300 K": 0.182, "400 K": 0.183, "500 K": 0.183, "600 K": 0.183}}, "notes_on_the_results": {"remarks": ["2 of the 6 melts showed Bragg peaks at first, and ended amorphous only when cooled again, faster.", "1 of the 6 melts ended with crystallites or stacked layers, and is left out."]}, "run_times": ["r²SCAN+rVV10 relaxation, perturbation theory and Allen–Feldman sums in our DFT code (100 atoms): 1,018 s on 16 vCPUs (AMD EPYC)."]}